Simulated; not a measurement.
{"series": "The residual resistivity of Al3Sc (L12) with defects, about 12 for each 100 of all the crystal's sites", "what_changes": "the defect", "about": "These values are gathered from the members' own records, and the series may have further members that aren't given here. A pair of members is compared in the methods that have both. The methods disagree on it if two put it in opposite orders, each by more than any stated margin, and it's otherwise too close to tell if one is within that margin. Signs are counted likewise. A percentage is null where the mean size is within the margin. Agreement between methods doesn't show that they're right.", "quantities": [{"quantity": "the residual resistivity, in µΩ·cm", "methods_and_checks": [{"for": ["Ag on sites of Al", "Al on sites of Sc", "Cl on sites of Al", "Cu on sites of Al", "Ge on sites of Al", "H between the sites (begun at the place that a DFT search chose)", "Hf on sites of Sc", "Ir on sites of Al", "Mg on sites of Al", "Mo on sites of Sc", "Nb on sites of Sc", "Ni on sites of Al", "P on sites of Al", "Pd on sites of Al", "Re on sites of Al", "Rh on sites of Al", "Ru on sites of Al", "Sb on sites of Al", "Sc on sites of Al", "Si on sites of Al", "Ta on sites of Sc", "Ti on sites of Sc", "W on sites of Al", "Zn on sites of Al", "Zr on sites of Sc", "vacancies on sites of Al", "vacancies on sites of Sc"], "about": "The Kubo–Greenwood formula on plane-wave DFT in VASP, with our own extrapolation from an added scattering rate η to none, in three random supercells of about 200 sites, with their atoms at rest after relaxations by a learned potential and then PBEsol. The cells' scatter leaves a value unsure by several per cent or more, in all the methods alike, so close members' order is unsure. We didn't calculate whether a crystal would hold so much disorder. We compared about 680 of our results with about 3 defects for each 100 sites, in PBEsol, with the dilute limit by another method and program, which they needn't match exactly. In hosts with ample carriers, about 530 defects with no spin gave a median of 0.99 times that limit, with four fifths between 0.78 and 1.22 times, and all between 0.3 and 2.5. Another 70 weak scatterers, whose limit is under 5 µΩ·cm, gave 0.8 to 2.3 times, and 34 that were run with spin 0.2 to 1.9. In semimetals and other hosts with few carriers, 46 gave 0.1 to 3.3 times. That leaves out the cases that we call unresolved and ten whose guests lay in another place, and no larger amount was compared. The functionals share these errors, so their spread is no bound on them. This method narrowly passed its lab check on crystals. r²SCAN (or PBEsol, for three with moments) was off by a factor of 1.32 on average, where our limit for passing is 1.35, against the measured residual resistivities of 21 crystals with 2 to 26% of vacancies or solutes. It gave 0.6 to 1.3 times the measured value, but 3.5 times for one nitride whose perfect crystal is unstable. It put in the right order all ten pairs that differ only in amount, and whose measured values differ by over 20%. None had interstitials or exchanged atoms, and none was of NiAl, TiN, Ru, Mo, Rh or Ir."}, {"for": ["B between the sites", "C between the sites", "F between the sites", "H between the sites (begun at the place that a learned potential chose)", "N between the sites", "O between the sites"], "about": "The Kubo–Greenwood formula on plane-wave DFT in VASP, with our own extrapolation from an added scattering rate η to none, in three random supercells of about 200 sites, with their atoms at rest after relaxations by a learned potential and then PBEsol. That potential alone chose the place between the sites. The cells' scatter leaves a value unsure by several per cent or more, in all the methods alike, so close members' order is unsure. We didn't calculate whether a crystal would hold so much disorder. We compared about 680 of our results with about 3 defects for each 100 sites, in PBEsol, with the dilute limit by another method and program, which they needn't match exactly. In hosts with ample carriers, about 530 defects with no spin gave a median of 0.99 times that limit, with four fifths between 0.78 and 1.22 times, and all between 0.3 and 2.5. Another 70 weak scatterers, whose limit is under 5 µΩ·cm, gave 0.8 to 2.3 times, and 34 that were run with spin 0.2 to 1.9. In semimetals and other hosts with few carriers, 46 gave 0.1 to 3.3 times. That leaves out the cases that we call unresolved and ten whose guests lay in another place, and no larger amount was compared. The functionals share these errors, so their spread is no bound on them. This method narrowly passed its lab check on crystals. r²SCAN (or PBEsol, for three with moments) was off by a factor of 1.32 on average, where our limit for passing is 1.35, against the measured residual resistivities of 21 crystals with 2 to 26% of vacancies or solutes. It gave 0.6 to 1.3 times the measured value, but 3.5 times for one nitride whose perfect crystal is unstable. It put in the right order all ten pairs that differ only in amount, and whose measured values differ by over 20%. None had interstitials or exchanged atoms, and none was of NiAl, TiN, Ru, Mo, Rh or Ir."}], "members": [{"member": "Ag on sites of Al", "r²SCAN": 64.3, "PBEsol": 63.5, "LDA": 63.9}, {"member": "Al on sites of Sc", "r²SCAN": 41.4, "PBEsol": 42.6, "LDA": 43.6}, {"member": "B between the sites", "r²SCAN": 85.8, "PBEsol": 82.5, "LDA": 81.8}, {"member": "C between the sites", "r²SCAN": 108.0, "PBEsol": 104.0, "LDA": 104.0}, {"member": "Cl on sites of Al", "note": "In the relaxation up to 20 of a cell's atoms on sites moved by over 0.6 Å, so many of its defects may have changed their form, and the name says only how they began.", "r²SCAN": 160.0, "PBEsol": 149.0, "LDA": 149.0}, {"member": "Cu on sites of Al", "r²SCAN": 48.1, "PBEsol": 47.6, "LDA": 47.6}, {"member": "F between the sites", "note": "A relaxation stopped early, with forces of up to 0.17 eV/Å and pressures of up to 0.1 GPa."}, {"member": "Ge on sites of Al", "r²SCAN": 24.3, "PBEsol": 24.2, "LDA": 24.5}, {"member": "H between the sites (begun at the place that a DFT search chose)", "r²SCAN": 22.2, "PBEsol": 20.9, "LDA": 20.7}, {"member": "H between the sites (begun at the place that a learned potential chose)", "r²SCAN": 38.9, "PBEsol": 36.4, "LDA": 36.0}, {"member": "Hf on sites of Sc", "note": "In r²SCAN, PBEsol and LDA a higher range of η moves the value by over 20%.", "r²SCAN": 8.4, "PBEsol": 8.4, "LDA": 8.3}, {"member": "Ir on sites of Al", "r²SCAN": 131.0, "PBEsol": 129.0, "LDA": 129.0}, {"member": "Mg on sites of Al", "r²SCAN": 21.8, "PBEsol": 21.8, "LDA": 21.8}, {"member": "Mo on sites of Sc", "PBEsol": 114.0, "LDA": 113.0}, {"member": "N between the sites", "r²SCAN": 106.0, "PBEsol": 103.0, "LDA": 102.0}, {"member": "Nb on sites of Sc", "r²SCAN": 48.4, "PBEsol": 43.0, "LDA": 42.0}, {"member": "Ni on sites of Al", "r²SCAN": 91.4, "PBEsol": 89.3, "LDA": 88.8}, {"member": "O between the sites", "r²SCAN": 156.0, "PBEsol": 152.0, "LDA": 152.0}, {"member": "P on sites of Al", "r²SCAN": 86.3, "PBEsol": 80.6, "LDA": 80.5}, {"member": "Pd on sites of Al", "r²SCAN": 94.8, "PBEsol": 93.6, "LDA": 93.9}, {"member": "Re on sites of Al", "r²SCAN": 162.0, "PBEsol": 157.0, "LDA": 157.0}, {"member": "Rh on sites of Al", "r²SCAN": 118.0, "PBEsol": 116.0, "LDA": 116.0}, {"member": "Ru on sites of Al", "r²SCAN": 133.0, "PBEsol": 130.0, "LDA": 130.0}, {"member": "Sb on sites of Al", "r²SCAN": 38.4, "PBEsol": 36.5, "LDA": 36.5}, {"member": "Sc on sites of Al", "r²SCAN": 121.0, "PBEsol": 119.0, "LDA": 121.0}, {"member": "Si on sites of Al", "r²SCAN": 20.0, "PBEsol": 20.2, "LDA": 20.5}, {"member": "Ta on sites of Sc", "r²SCAN": 37.2, "PBEsol": 32.7, "LDA": 32.1}, {"member": "Ti on sites of Sc", "note": "In r²SCAN, PBEsol and LDA a higher range of η moves the value by over 20%.", "r²SCAN": 17.2, "PBEsol": 15.9, "LDA": 15.7}, {"member": "W on sites of Al", "r²SCAN": 167.0, "PBEsol": 163.0, "LDA": 162.0}, {"member": "Zn on sites of Al", "r²SCAN": 12.4, "PBEsol": 12.2, "LDA": 12.0}, {"member": "Zr on sites of Sc", "note": "In r²SCAN, PBEsol and LDA a higher range of η moves the value by over 20%.", "r²SCAN": 10.6, "PBEsol": 10.1, "LDA": 9.8}, {"member": "vacancies on sites of Al", "r²SCAN": 116.0, "PBEsol": 115.0, "LDA": 115.0}, {"member": "vacancies on sites of Sc", "r²SCAN": 70.2, "PBEsol": 70.9, "LDA": 71.8}]}]}